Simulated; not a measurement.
{"title": "A matched pair for the selective deposition of HfO₂: Hf(NMe₂)₄, with pyridine as the inhibitor, on TaN(100) and on HfO₂", "precursor": "Hf(NMe₂)₄ [tetrakis(dimethylamido)hafnium]", "inhibitor": "pyridine", "co-reactant": "H₂O [water]", "series": ["Selective deposition: Hf(NMe₂)₄ [tetrakis(dimethylamido)hafnium], after pyridine, on two surfaces. The first is each member in turn, and the second is amorphous HfO₂ with 6.7 OH per nm²", "Selective deposition: Hf(NMe₂)₄ [tetrakis(dimethylamido)hafnium], after each inhibitor, on two surfaces. The first is bare cubic TaN(100), distorted, and the second is amorphous HfO₂ with 6.7 OH per nm²"], "method": "Plane-wave PAW DFT, on periodic slabs. Learned potentials quenched any glass and proposed the poses and paths, and r²SCAN+rVV10 refined the lowest, so it gives the structures, bond lengths and charges. The other functionals' energies are single points on those structures, with hybrids only where the slab has a gap. A lower pose or path may exist, and only a few sorts of first reaction were searched. On a layer those were up to three sorts at what is left of the surface, and one attack on the inhibitor.", "known_errors": "Such calculations failed our test of whether they predict a measured selectivity. A kinetic rule, which we fixed beforehand, turned their energies into a call of growth on one surface, on the other, or with no selectivity. It was right for 22 of 50 published cases (44%), where always saying “no selectivity” is right for 25. Of the 25 selective cases it got 6 and had 3 backwards, and it called 9 of the other 25 selective. Where all the functionals agreed it was right for 19 of 38. On 24 further cases it got 11, as does that same guess. This tests the slabs, the energies and that rule together, and says nothing of any one energy's accuracy. The simpler comparisons of rates that are given here weren't tested themselves, and neither they nor the methods' agreement should be read as a forecast of whether or where a film grows. Each surface is one small, ideal patch, which is taken to stay as it is. A rate is that of the most reactive site that was found, however scarce, so a face with few such sites can seem as reactive as one with many. Steps, grain boundaries, dirt, later reactions, the precursor's decomposition in the gas and the growth of nuclei are left out, so a ratio of first steps' rates isn't a film's selectivity. This method's transition states missed our check against measurements: r²SCAN+rVV10 put 18 of 19, mostly of small molecules on silicon and metals, lower against the gas than experiments do, and was off by 0.38 eV on average (76% of their mean size, or 3.7 decades in a rate at 250 °C), and rev-vdW-DF2 by 0.30 eV (59%). A second check judged r²SCAN+rVV10's mean errors by pass marks that we fixed beforehand. Its measurements are mostly of small molecules, and its desorptions mostly of weakly bound ones, near 200 K. The 55 free-energy barriers to desorption from metals were 22% off, mostly too high, which passes, but is no better than guessing one value for all (rev-vdW-DF2 was 30% off, mostly too low, and misses). Without Au and Ag r²SCAN+rVV10's error is 32%, which would miss. The 31 on bare oxides and graphite were 18% off, which passes (rev-vdW-DF2 was 29% off, and misses). The 20 prefactors of desorption were 1.5 decades off, mostly too high, which only just passes, but is no better than guessing one value for all. The 16 free-energy barriers to a first reaction on metals were 26% off, mostly too low, which misses (rev-vdW-DF2 was 26% off, mostly too low, and misses). The 14 free-energy barriers to a layer's decomposition on metals were 51% off, mostly too high, which misses, and is no better than guessing one value for all (rev-vdW-DF2 was 50% off, and misses). The worst was four times too high, in a perfect layer that left its fragments no free site, and 3 more layers gave no value. The 10 chances that a precursor reacts at a collision were 4.2 decades off, too high in 8, which misses, and is no better than guessing one value for all (rev-vdW-DF2 was 4.0 decades off, too high in 8, and misses). About half of those references are our estimates from the dose that saturates a face, whereas the calculation is for its best site. The 12 chances that H₂ or CH₄ reacts at a collision with a metal were 1.6 decades off, too high in 12, which passes (rev-vdW-DF2 was 1.0 decades off, too high in 10, and passes). The 43 full layers' densities were 27% off, which misses. On metals the outcome was right for 42 of 43 molecules that react on heating, and 18 of 27 that leave whole, which misses. Another 5 of its slowest cases hadn't ended. No rate was checked for a precursor of Mo, Ru or Hf, on a native oxide, or for any precursor on a layer. The TaN(100) slab isn't in its lowest form. The values here count from the slab as it was prepared, unless they say otherwise. We didn't test whether a state has taken a lower form. Our TaN(100) has only three planes, which may be too few. ", "definitions": "Energies are electronic ones, in eV, with no zero-point term. A binding energy, a top and a reaction energy count from the surface and the molecule apart, and are negative where they lie lower. A reaction's top is its highest saddle, or what stands in for one, and its products may lie higher still. Its barrier is that top above the whole molecule's bound state, as it's given. No barrier was searched between that state and the gas or a path's start, so the desorption barrier is taken as the binding's size. A reaction's values are those of the site where its path was followed, and its product may lie lower at another. A table of the fastest reaction's rates takes each method's own fastest at each temperature. But on a layer each reaction's way in from the gas was followed too, and gives the top where it's the harder step. A layer's loss counts from the intact layer, with any co-reactant apart. It's that of one of the better-held molecules, so a weaker one may go sooner, and the last ones later. A method that has no value for it is given r²SCAN+rVV10's in the fates. Those and the uptakes are a freshly dosed layer's, before any co-reactant. A star marks what is bound to the surface, and ·H a molecule or ligand that has taken up a hydrogen.", "rates": {"about": "Rates are by transition-state theory, from each named method's energies on r²SCAN+rVV10's structures, with a value for each temperature. The spread is the range of the methods' logarithms. rev-vdW-DF2 and optB88-vdW are close kin, so their agreement shows little. Gases are ideal, with their translation, rigid rotation, symmetry number and spin. Calculated vibrations are r²SCAN+rVV10's harmonic ones, of the whole molecule and of the surface's light atoms that it engages. A small imaginary one counts as real, and any under 50 cm⁻¹ is raised to that. Estimated vibrations come from a rule of ours, which turns a gas's rigid motions into soft vibrations and is fitted to calculated ones, so their prefactors are only typical ones. On 919 calculated states, most of them outside that fit, it misses the free energy's thermal part by 12% on average (about 13-fold in a rate at 280 °C), and by far more with bulky ligands, so it's shifted to match a like calculated state where there is one. For a bulky precursor that is bonded or reacting on an insulator's layer, that shift instead comes from fits of ours to how tightly its structure is held, made on about 4,000 calculated states. With each face left out in turn, they miss those states' thermal part by 5% on average (about threefold in a rate at 250 °C). They're less sure in the most crowded states, and at a top that is no saddle. On a conductor's layer the same fits are used, and are less sure, since they were made on insulators. They're corrected there by half of their mean miss on the clean face, for that precursor or else for others. Every site is taken to cover 0.2 nm², to match the calculated one, to ignore its neighbours and to trap each molecule that strikes it while it's empty. Desorption follows from that by detailed balance. “At once” marks a constant over kT/h, about 10¹³ s⁻¹, where this theory fails and no spread is given. A reaction's rate is how fast an unreacted site is converted for good, if that were its only reaction. A product can fall back until its by-product leaves, or until a further step uses it up, which is assumed to take a second. Only the time that a site spends unreacted is counted, so a rate can exceed that step's. A layer's group that leaves as a molecule counts as lost only once it's in the gas. An H atom that splits off an arriving molecule on a metal is assumed not to return. The rate includes the wait for a molecule, so it can't exceed the collisions, and methods that all reach that limit may still differ on the barrier. Tunnelling, other conformers and a weakly bound molecule's free gliding are left out, so the spread isn't the whole error. These are single steps on an ideal face, and not rates of growth.", "celsius": [150, 250, 350], "pressures_Pa": {"precursor": 10, "inhibitor": 100, "co-reactant": 100}}, "surfaces": {"TaN(100)": {"is": "bare cubic TaN(100), distorted", "note": "Real cubic TaN has vacancies. This perfect, thin slab distorts, which lifts one top N in four and lowers the energy by about 0.17 eV for each top Ta. That pattern is this cell's, not a measured one, and an adsorbate can change it.", "work_function_eV": {"r²SCAN+rVV10": 3.34}}, "HfO₂": {"is": "amorphous HfO₂ with 6.7 OH per nm²", "note": "This is one patch of 1.2 nm² of one glass, whose sites differ from each other and from other patches'.", "slab's_band_edges_from_the_vacuum_eV": {"r²SCAN+rVV10": {"highest_filled": -5.69, "lowest_empty": -1.4}, "HSE06-D3(BJ)": {"highest_filled": -6.39, "lowest_empty": -1.07}}}}, "precursor_on_the_clean_surfaces": {"TaN(100)": {"cell": "1.54 nm², 96 atoms before the gas, 3×3 k-points and 510 eV", "doubts": ["Some of these results are doubtful; see the notes after them."], "whole_molecule": {"held_by": "1 bond between its Hf and the face's N and 3 bonds between its N and the face's Ta", "shortest_distances_Å": {"its Hf to the face's N": 2.03, "its N to the face's Ta": 2.22}, "its_most_stretched_bond": "Hf–N, by 14%", "bader_charge_of_the_bound_molecule_e": -0.27, "binding_energy_eV": {"r²SCAN+rVV10": -4.35, "rev-vdW-DF2": -3.4, "optB88-vdW": -3.75, "spread": "0.95 eV (22%)"}, "vibrations": "calculated", "desorption": {"log10_rate_constant_per_second": {"r²SCAN+rVV10": [-26.6, -16.9, -10.4], "rev-vdW-DF2": [-15.3, -7.8, -2.7], "optB88-vdW": [-19.4, -11.1, -5.5], "spread": [11.3, 9.1, 7.7]}}}, "fastest_reaction_by_r²SCAN+rVV10_at_250_C": {"equation": "Hf(NMe₂)₄ → C₈H₂₃HfN₄* + H*, by C–H scission, on the face's metal atoms", "doubts": ["Its top is the highest structure on the lowest way through all that DFT's search calculated, and may be no true saddle.", "Some of these results are doubtful; see the notes after them."], "sort": "scission of one of its C–H bonds on the face's metal atoms", "lengths_at_its_top_Å": {"C–H, parting": 1.41}, "bader_charge_of_the_gas's_atoms_at_its_end_e": -1.15, "reaction_energy_eV": {"r²SCAN+rVV10": -4.74, "rev-vdW-DF2": -3.88, "optB88-vdW": -4.1, "spread": "0.86 eV (18%)"}, "vibrations": "calculated", "notes_on_the_results": {"doubts": ["An approximate top stands in for its transition state, so its rate is rough. By r²SCAN+rVV10 at 250 °C its H could return within a second, so its rate holds only if that H is carried off.", "Its reaction energy is that of a lower form of the product, to which no way was calculated."]}}, "other_reactions": [{"equation": "Hf(NMe₂)₄ → Hf(NMe₂)₃* + NMe₂*", "r²SCAN+rVV10": {"reaction_energy_eV": -4.38}, "notes_on_the_results": {"doubts": ["At 250 °C its product mostly falls back."]}}, {"equation": "Hf(NMe₂)₄ → C₈H₂₃HfN₄* + H*, by C–H scission, with the H going to the face's N", "no_result": "DFT followed it, but its top, its product or its rate was unsound, so its values are left out. As calculated it wasn't clearly faster than those that are given, though it might be."}], "notes_on_the_results": {"doubts": ["The face has rearranged under the bound molecule, in that 2 of its Ta–N bonds parted. The binding includes that, and no barrier to it was searched for.", "The single point of the bound molecule has a force of 0.12 eV/Å, where the run that made its structure had 0.02. That run had no spin, and the single point has moments."]}}, "HfO₂": {"doubts": ["Some of these results are doubtful; see the notes after them."], "whole_molecule": {"held_by": "1 bond between its Hf and the face's O, 1 bond between its N and the face's Hf and 1 hydrogen bond between its N and the face's H", "shortest_distances_Å": {"its Hf to the face's O": 2.13, "its N to the face's Hf": 2.33, "its N to the face's H": 1.88}, "its_most_stretched_bond": "Hf–N, by 11%", "bader_charge_of_the_bound_molecule_e": 0.07, "binding_energy_eV": {"r²SCAN+rVV10": -2.19, "rev-vdW-DF2": -1.83, "optB88-vdW": -2.14, "HSE06-D3(BJ)": -2.18, "ωB97M-V": -2.24, "spread": "0.41 eV (19%)"}, "vibrations": "calculated", "desorption": {"log10_rate_constant_per_second": {"r²SCAN+rVV10": [-2.5, 2.2, 5.5], "rev-vdW-DF2": [1.7, 5.7, 8.3], "optB88-vdW": [-1.9, 2.7, 5.9], "HSE06-D3(BJ)": [-2.4, 2.3, 5.5], "ωB97M-V": [-3.2, 1.7, 5.0], "spread": [4.9, 4.0, 3.3]}}}, "fastest_reaction_by_r²SCAN+rVV10_at_250_C": {"equation": "O–H* + Hf(NMe₂)₄ → O–Hf(NMe₂)₃* + HNMe₂", "doubts": ["Some of these results are doubtful; see the notes after them."], "sort": "exchange of its NMe₂ with the face's O–H", "lengths_at_its_top_Å": {"O–H, parting": 1.1, "H–N, forming": 1.5, "Hf–O, forming": 2.56}, "desorption_barrier_of_the_by_product_eV": {"r²SCAN+rVV10": 1.08, "rev-vdW-DF2": 0.94, "optB88-vdW": 1.08, "HSE06-D3(BJ)": 0.92, "ωB97M-V": 1.17, "spread": "0.25 eV (23%)"}, "vibrations": "calculated and estimated", "notes_on_the_results": {"doubts": ["Another proposed path, which might be lower, came to nothing in DFT."]}}, "other_reactions": [{"equation": "Hf(NMe₂)₄ → HfC₈H₂₄N₄(H)*, with what it took from the face in brackets", "no_result": "DFT followed it, but its top, its product or its rate was unsound, so its values are left out. As calculated it wasn't clearly faster than those that are given, though it might be."}, {"equation": "Hf(NMe₂)₄ → Hf(NMe₂)₃* + NMe₂*", "no_result": "DFT followed it, but its top, its product or its rate was unsound, so its values are left out. As calculated it wasn't clearly faster than those that are given, though it might be."}], "notes_on_the_results": {"doubts": ["The face has rearranged under the bound molecule, in that 1 of its Hf–O bonds parted. The binding includes that, and no barrier to it was searched for."]}}}, "inhibitor_on_the_clean_surfaces": {"TaN(100)": {"cell": "1.54 nm², 96 atoms before the gas, 3×3 k-points and 510 eV", "doubts": ["Some of these results are doubtful; see the notes after them."], "whole_molecule": {"held_by": "1 bond between its N and the face's Ta and 4 bonds between its C and the face's Ta", "shortest_distances_Å": {"its N to the face's Ta": 2.18, "its C to the face's Ta": 2.28}, "its_most_stretched_bond": "C–C, by 8%", "bader_charge_of_the_bound_molecule_e": -1.06, "binding_energy_eV": {"r²SCAN+rVV10": -2.55, "rev-vdW-DF2": -2.22, "optB88-vdW": -2.27, "spread": "0.33 eV (13%)"}, "vibrations": "calculated", "desorption": {"log10_prefactor_per_second_at_250_C": 18.5, "log10_rate_constant_per_second": {"r²SCAN+rVV10": [-11.4, -5.7, -1.8], "rev-vdW-DF2": [-7.5, -2.5, 0.8], "optB88-vdW": [-8.0, -2.9, 0.5], "spread": [3.9, 3.2, 2.6]}}}, "fastest_reaction_by_r²SCAN+rVV10_at_250_C": {"equation": "pyridine → C₅H₄N* + H*, by C–H scission, on the face's metal atoms", "doubts": ["Some of these results are doubtful; see the notes after them."], "sort": "scission of one of its C–H bonds on the face's metal atoms", "lengths_at_its_top_Å": {"C–H, parting": 1.47}, "bader_charge_of_the_gas's_atoms_at_its_end_e": -1.09, "reaction_energy_eV": {"r²SCAN+rVV10": -2.55, "rev-vdW-DF2": -2.33, "optB88-vdW": -2.42, "spread": "0.22 eV (9%)"}, "vibrations": "calculated", "log10_prefactor_per_second_at_250_C": 14.2, "notes_on_the_results": {"doubts": ["By r²SCAN+rVV10 at 250 °C its H could return within a second, so its rate holds only if that H is carried off.", "Its reaction energy is that of a lower form of the product, to which no way was calculated."]}}, "other_reactions": [{"equation": "pyridine → C₅H₄N* + H*, by C–H scission, with the H going to the face's N", "doubts": ["Some of these results are doubtful; see the notes after them."], "r²SCAN+rVV10": {"reaction_energy_eV": -1.43}, "notes_on_the_results": {"doubts": ["At 250 °C its product mostly falls back.", "Its reaction energy is that of a lower form of the product, to which no way was calculated."]}}], "notes_on_the_results": {"doubts": ["The single point of the bound molecule has a force of 0.19 eV/Å, where the run that made its structure had 0.02. That run had no spin, and the single point has moments."]}}, "HfO₂": {"whole_molecule": {"held_by": "1 bond between its N and the face's Hf", "shortest_distances_Å": {"its N to the face's Hf": 2.52}, "bader_charge_of_the_bound_molecule_e": 0.04, "binding_energy_eV": {"r²SCAN+rVV10": -1.37, "rev-vdW-DF2": -1.19, "optB88-vdW": -1.4, "HSE06-D3(BJ)": -1.48, "ωB97M-V": -1.47, "spread": "0.29 eV (21%)"}, "vibrations": "calculated", "desorption": {"log10_prefactor_per_second_at_250_C": 17.0, "log10_rate_constant_per_second": {"r²SCAN+rVV10": [2.2, 5.1, 7.0], "rev-vdW-DF2": [4.3, 6.8, 8.4], "optB88-vdW": [1.8, 4.7, 6.7], "HSE06-D3(BJ)": [0.9, 4.0, 6.1], "ωB97M-V": [1.0, 4.1, 6.2], "spread": [3.4, 2.8, 2.3]}}}, "reactions": "None was found, of the sorts that are searched."}}, "inhibitor_layers": {"TaN(100)": {"form": "a layer of C₅H₄N from pyridine, held by C–Ta and N–Ta bonds (pyridine → C₅H₄N* + ½ H₂)", "doubts": ["Some of these results are doubtful; see the notes after them."], "molecules_in_the_cell": 8, "molecules_per_nm2": 5.2, "height_Å": 4.9, "bonds_to_the_face": {"C–Ta": {"for_each_molecule": 1.0, "mean_Å": 2.23}, "N–Ta": {"for_each_molecule": 1.0, "mean_Å": 2.22}}, "share_of_the_face_hidden_from_above": 0.97, "widest_opening_from_above_Å": 0.8, "widest_opening_with_one_missing_Å": 2.0, "energy_of_adding_the_first_eV": {"r²SCAN+rVV10": -2.0, "rev-vdW-DF2": -1.81, "optB88-vdW": -1.91, "spread": "0.19 eV (9%)"}, "loss_by_H₂O": {"equation": "C₅H₄N* + H₂O → pyridine + OH*", "doubts": ["Some of these results are doubtful; see the notes after them."], "reaction_energy_with_the_by_product_in_the_gas_eV": {"r²SCAN+rVV10": 0.46, "rev-vdW-DF2": 0.49, "optB88-vdW": 0.53, "spread": "0.07 eV (15%)"}, "the_same_with_the_product_settled_to_a_lower_form_which_the_rates_do_not_use_eV": {"r²SCAN+rVV10": -0.06, "rev-vdW-DF2": -0.03, "optB88-vdW": 0.05, "spread": "0.11 eV"}, "vibrations": "calculated", "log10_rate_per_molecule_per_second": {"r²SCAN+rVV10": [-6.8, -5.2, -4.1], "rev-vdW-DF2": [-8.6, -6.6, -5.3], "optB88-vdW": [-7.9, -6.1, -4.8], "spread": [1.8, 1.4, 1.2]}, "notes_on_the_results": {"doubts": ["A stretch of its way has no located saddle, and a higher one may lie there.", "The layer is crowded, in that its weakest molecule gains up to 0.8 eV less than a lone one in r²SCAN+rVV10. Any one molecule's loss can relieve that, so a fast loss may only thin the layer."]}}, "notes_on_the_results": {"doubts": ["The program warned of the clean slab (uncompensated moments).", "The program warned of the cell with 1 molecule (density in vacuum).", "The program warned of the cell with 2 molecules (density in vacuum).", "The single point of the cell with 3 molecules lies 0.07 eV below its relaxation's last energy, so the two are in unlike electronic states.", "The program warned of the cell with 3 molecules (density in vacuum).", "The program warned of the cell with 4 molecules (density in vacuum).", "The program warned of the cell with 5 molecules (changed order, density in vacuum).", "The single point of the cell with 6 molecules lies 0.06 eV below its relaxation's last energy, so the two are in unlike electronic states.", "The program warned of the cell with 6 molecules (density in vacuum).", "The program warned of the cell with 7 molecules (density in vacuum).", "The program warned of the cell with 8 molecules (density in vacuum).", "The program warned of the cell with 9 molecules (density in vacuum).", "The metal is weakly magnetic at some coverages and not at others, which may be the functional's or the k-mesh's doing."]}}, "HfO₂": {"form": "a layer of whole pyridine molecules (pyridine → pyridine*)", "doubts": ["Some of these results are doubtful; see the notes after them."], "molecules_in_the_cell": 2, "molecules_per_nm2": 1.7, "height_Å": 3.2, "bonds_to_the_face": {"N–Hf": {"for_each_molecule": 1.0, "mean_Å": 2.47}}, "share_of_the_face_hidden_from_above": 0.38, "widest_opening_from_above_Å": 7.4, "widest_opening_with_one_missing_Å": 9.1, "face's_protons_left_in_the_cell": {"O–H": 8}, "energy_of_adding_the_first_eV": {"r²SCAN+rVV10": -1.37, "rev-vdW-DF2": -1.19, "optB88-vdW": -1.4, "HSE06-D3(BJ)": -1.48, "ωB97M-V": -1.47, "spread": "0.29 eV (21%)"}, "notes_on_the_results": {"doubts": ["By r²SCAN+rVV10 this form wouldn't be taken up in 100 s at 100 Pa and then stay for a second, between 100 and 300 °C, so the layer may not form.", "The layer that we call full hides 38% of the face, not counting the face's own groups, and has an opening 7.4 Å wide. One more molecule can be added, and only our criterion on its energy stops the layer there."]}}}, "precursor_on_a_full_layer": {"TaN(100)": {"cell": "1.54 nm², with 176 atoms in the slab and its layer, 3×3 k-points and a cutoff of 510 eV", "not_searched": ["The clean face's reaction Hf(NMe₂)₄ → C₈H₂₃HfN₄* + H*, by C–H scission, with the H going to the face's N wasn't searched here."], "whole_molecule": {"held_by": "no bond or hydrogen bond, going by distances", "shortest_distances_Å": {"its H to an inhibitor's H": 2.12}, "height_of_its_Hf_above_the_undisturbed_layer's_highest_heavy_atom_Å": 4.2, "bader_charge_of_the_bound_molecule_e": 0.01, "binding_energy_eV": {"r²SCAN+rVV10": -0.64, "rev-vdW-DF2": -0.55, "optB88-vdW": -0.81, "spread": "0.26 eV (41%)"}, "vibrations": "estimated", "desorption": {"log10_rate_constant_per_second": {"r²SCAN+rVV10": [12.8, "at once", "at once"], "rev-vdW-DF2": ["at once", "at once", "at once"], "optB88-vdW": [10.8, 12.4, "at once"]}}}, "notes_on_the_results": {"doubts": ["The search met a form of the layer that lies 0.17 eV below the one that it was given, and its energies count from that."]}}, "HfO₂": "It wasn't calculated, since this layer isn't shown to stay at any of these temperatures, by any of the methods."}, "precursor_on_a_layer_with_one_molecule_missing": {"TaN(100)": {"cell": "1.54 nm², with 166 atoms in the slab and its layer, 3×3 k-points and a cutoff of 510 eV", "not_searched": ["The clean face's reaction Hf(NMe₂)₄ → C₈H₂₃HfN₄* + H*, by C–H scission, with the H going to the face's N wasn't searched here."], "whole_molecule": {"held_by": "no bond or hydrogen bond, going by distances", "shortest_distances_Å": {"its Hf to an inhibitor's H": 3.2}, "height_of_its_Hf_above_the_undisturbed_layer's_highest_heavy_atom_Å": 4.0, "bader_charge_of_the_bound_molecule_e": 0.01, "binding_energy_eV": {"r²SCAN+rVV10": -0.65, "rev-vdW-DF2": -0.55, "optB88-vdW": -0.81, "spread": "0.26 eV (40%)"}, "vibrations": "estimated", "desorption": {"log10_rate_constant_per_second": {"r²SCAN+rVV10": [12.7, "at once", "at once"], "rev-vdW-DF2": ["at once", "at once", "at once"], "optB88-vdW": [10.7, 12.3, "at once"]}}}, "fastest_reaction_by_r²SCAN+rVV10_at_250_C": {"equation": "Hf(NMe₂)₄ → C₈H₂₃HfN₄* + H*, by C–H scission, on the face's metal atoms", "doubts": ["Some of these results are doubtful; see the notes after them."], "sort": "scission of one of its C–H bonds on the face's metal atoms", "lengths_at_its_top_Å": {"C–H, parting": 2.12}, "reaction_energy_eV": {"r²SCAN+rVV10": 0.18, "rev-vdW-DF2": 0.65, "optB88-vdW": 0.16, "spread": "0.49 eV (272%)"}, "vibrations": "estimated", "log10_prefactor_per_second_at_250_C": 9.6, "notes_on_the_results": {"doubts": ["By r²SCAN+rVV10 at 250 °C its H could return within a second, so its rate holds only if that H is carried off."]}}}, "HfO₂": "It wasn't calculated, since this layer isn't shown to stay at any of these temperatures, by any of the methods."}, "comparison": {"about": "These are calculated steps on ideal slabs, and no forecast of whether or where a film grows, even where the methods agree. A rule that we built on such steps called 22 of 50 published cases of selective deposition rightly (44%), where always saying “no selectivity” gets 25. What follows comes from the same states as the rates above. The precursor's uptake is how often an empty site gains it for at least a second. Where the bound molecule stays that long, every collision is assumed to count, less any that a calculated saddle before that state turns back. Otherwise it's the collisions times the chance of its likeliest reaction that leaves its central atom there. It has a range where a product can fall back or carry that atom off, or where the whole molecule, if it ignored its neighbours, would fill most sites but leaves within a second, as the further step that uses that state up takes a second or no time. Where r²SCAN+rVV10 has a by-product leave within that second, its calculated exit is the further step, and gives no range. By our own criterion the inhibitor stays where a lone molecule takes the layer's form within 100 s at 100 Pa, and then can't return to the gas within a second. A form that loses an H to a metal, or an acidic one to a bare metallic nitride's N or a metal's adsorbed O (whose hop to the metal is assumed), stays instead unless it's over 0.2 eV uphill in free energy, with that H adsorbed or gone as H₂ at 0.1 Pa, and always where we lack the H's energy. The layer is then taken to be complete, unless heat removes one of its molecules, or takes one over the top of a scission on a metal (other than a β hydrogen's), within a second, which may only thin it, and the precursor then has no rate. Nor has it where a form that wouldn't last crosses such a top, or loses one of two fragments other than H, sooner than it returns to the gas. Otherwise, where no form stays the surface is taken to be clean, though a few molecules may still break there, and where only another form does, whose layer wasn't calculated, the precursor has no rate. A layer is full by our own cut-off on what a further molecule gains, and a missing molecule's site is as it was before the inhibitor came. Further bonds, cross-links and reactions of a molecule's leftover ligands are left out, and only a few sorts of loss were searched. A form that has given off a by-product is assumed not to return, though on a hydroxylated oxide it might, by taking a neighbouring OH's proton.", "the_inhibitor's_fate": {"TaN(100)": {"note": "These leave out its decomposition, which has no calculated rate.", "r²SCAN+rVV10": ["stays unless it decomposes", "stays unless it decomposes", "stays unless it decomposes"], "rev-vdW-DF2": ["stays unless it decomposes", "stays unless it decomposes", "stays unless it decomposes"], "optB88-vdW": ["stays unless it decomposes", "stays unless it decomposes", "stays unless it decomposes"]}, "HfO₂": {"r²SCAN+rVV10": ["doesn't stay", "doesn't stay", "doesn't stay"], "rev-vdW-DF2": ["doesn't stay", "doesn't stay", "doesn't stay"], "optB88-vdW": ["doesn't stay", "doesn't stay", "doesn't stay"], "HSE06-D3(BJ)": ["doesn't stay", "doesn't stay", "doesn't stay"], "ωB97M-V": ["doesn't stay", "doesn't stay", "doesn't stay"]}}, "log10_of_the_precursor's_uptake_on_TaN(100)_over_that_on_HfO₂": {"without the inhibitor": {"r²SCAN+rVV10": [0.0, 0.0, 0.0], "rev-vdW-DF2": [0.0, 0.0, 0.2], "optB88-vdW": [0.0, 0.0, 0.0], "spread": [0.0, 0.0, 0.2]}}, "at_250_C": {"the inhibitor": "By r²SCAN+rVV10, on TaN(100) the inhibitor stays unless it decomposes, and on HfO₂ it doesn't stay. On TaN(100) no rate is given for the layer's loss by heat.", "without the inhibitor": "By r²SCAN+rVV10, on TaN(100) the precursor binds by 4.3 eV and stays, and is assumed to be taken up at every collision, which is an upper limit, as any barrier on its way in is left out. On TaN(100) the face has to rearrange to reach its bound state. On HfO₂ the precursor is taken up by reacting (O–H* + Hf(NMe₂)₄ → O–Hf(NMe₂)₃* + HNMe₂), at about 10^4 s⁻¹. Its calculated uptake is within tenfold on the two by all 3 methods. It's over 1 s⁻¹ on both by all 3 methods."}}}